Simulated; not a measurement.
{"defect": "Ge in place of Si", "place": "1.6 Å into the amorphous SiO₂ from interface 2, monoclinic HfO₂(001) over amorphous SiO₂", "stack": "monoclinic HfO₂(001) on amorphous SiO₂", "series": ["Ge on the Si site of amorphous SiO₂ in a stack of monoclinic HfO₂(001) on amorphous SiO₂, by its depth at interface 2, monoclinic HfO₂(001) over amorphous SiO₂"], "model": "The clean cell has 267 atoms and is 11.5 × 11.6 Å in the plane. It repeats 13 Å of monoclinic HfO₂ and 14 Å of amorphous SiO₂, with no vacuum. The periodic stack has 13 Å of monoclinic HfO₂(001), at its own lattice, and 14 Å of amorphous SiO₂, with two abrupt interfaces and no hydrogen. The glass was melted and quenched between the crystal's faces, with springs to keep the crystal whole, on the learned potential NEP89, and then annealed on the learned potential PET-MAD, while a restraint kept the layers from polarising along the normal. This one was chosen from 8 that r²SCAN relaxed, by their energies, gaps, built-in fields and odd coordinations. r²SCAN aged it by keeping whichever of 377 local disturbances lowered it, and relaxed its atoms and its period. It is one model of many possible local structures.", "method": "Plane-wave PAW DFT in our DFT code, with waves that fade out about a cutoff of 510 eV and end at 561, the one k-point (¼, ¼, ¼) and 0.01 eV of Gaussian smearing. The meta-GGA r²SCAN and the screened hybrid HSE06 each relaxed all the atoms, at a fixed lattice. The learned potential PET-MAD, which knows no charge, relaxed 48 starts near this site and proposed 12 forms. Rough neutral single points, and then the relaxed states' orbitals, suggested which charges could be stable with the Fermi level between about -0.6 and 6.9 eV on HSE06's scale below. No charge past ±4 was tried, nor past ±2 in a cell that differs from the clean one only by an O atom or an added H. r²SCAN relaxed the likeliest forms, and some that were built by rule, with the charge +2, +1, 0, −1 or −2. In each charge that it held, it also relaxed any new form among the lowest two that another learned potential found from those forms and 32 or more distortions. That search had two rounds, whose starts and forms are counted together, repeats included. The second had more and other distortions, and handed up to twice as many forms to r²SCAN. HSE06 relaxed the lowest of them and further starts, with the charge 0, −1 or −2. Each charge's lowest state was then solved again, in every functional, with a free spin and a search for lower electronic states. A charge counts only if it stays at the defect. Its periodic images are removed by this study's own solution of Komsa and Pasquarello's model, with a Gaussian charge and a fitted dipole between layers of calculated permittivity, lined up at the far atoms. As a check, HSE06 relaxed each state again in a cell of twice the area, without that search. A layer's band edges are calculated apart, in the same functional on a k-mesh, and lined up by the potential at its inner atoms. They are the bulk material's, and lack a thin layer's confinement, though a monolayer's are those of the lone sheet. A crystal's have r²SCAN's shift from spin–orbit coupling, which nothing else has, and a glass's lie in the tails of its bands. No energy has vibrations or temperature.", "known_errors": "Against 10 measured levels of dangling bonds at Si and SiC under SiO₂, HSE06 was 0.58 eV off on average (28% of the gap). That failed our check, as it did no better between like cases than predicting no change. On Si its +1/0 levels were on average 0.31 eV too low (28%), and its 0/−1 levels 0.13 eV too high (12%). On SiC those of a C adatom over a second-layer C, which may not be the measured centre, were 2.01 eV too high (62%). Against 46 measured levels of main-group defects in bulk crystals, placed in the middle of such stacks' channels, HSE06 gave a value for 43, and was 0.13 eV off on average (7% of the gap). That missed our marks, but beat predicting no change between like cases. Against 24 measured levels of transition metals placed likewise, HSE06 was 0.18 eV off on average (13% of the gap). That passed our check. Against 9 measured levels in insulators, which are less surely assigned, HSE06 gave a value for 7, and was 0.54 eV off on average (8% of the insulator's calculated gap), mostly too low. That missed our marks, but beat predicting no change between like cases. Against 36 measured valence offsets at insulators, HSE06 was 0.73 eV off on average (36% of their size), mostly too low. That missed our marks, but beat predicting no change between like cases. HSE06's isotropic hyperfine couplings were a median of 22% from 9 measured ones. That missed our marks, but beat predicting no change between like cases. This stack's HSE06 barrier for holes from monoclinic HfO₂ into amorphous SiO₂, as a mean over its interfaces, is 0.44 eV (43%) under the median of 2 laboratories' measurements. A 4×4 k-mesh moved r²SCAN's formation energies of seven defects by up to 0.03 eV (about 1%) in a stack on Si that is 12 Å wide, and a Si vacancy's by 0.18 eV (about 5%) in one of 11 Å. The search for forms had one round unless the method says two, and it can miss a lower one, above all in a glass. After one round, a harder search put some charge over 0.1 eV lower in r²SCAN in 18 of 70 random defects, by 0.55 eV on average (19% of those formation energies) and up to 1.3. After two, a third round did so in 8 of 50 others, by 0.47 eV on average (23% of those formation energies) and up to 1.0. A state with fewer than two unpaired electrons had our DFT code's light search for lower electronic states, and its standard one lowered none of 180 such states. In 139 defects, VASP's r²SCAN levels on the same structures differed by 0.02 eV on average (0.8% of the first layer's HSE06 gap).", "notes": ["In HSE06 these atoms have left their sites in the clean stack, by up to 1.6 Å: in charge −1 and −2, Ge268. The energies and levels of such a charge include that rearrangement.", "The defect may have further levels in its own layer's wider gap, since a charge whose orbital lies in the bands of monoclinic HfO₂ can't be kept on it here.", "In charge −1 it lies 2.8 Å into the amorphous SiO₂ from interface 2, monoclinic HfO₂(001) over amorphous SiO₂.", "In charge −2 it lies 3.2 Å into the amorphous SiO₂ from interface 2, monoclinic HfO₂(001) over amorphous SiO₂."], "conventions": "Edges, levels and orbitals count from each functional's own valence edge of monoclinic HfO₂, where that layer comes nearest to the defect. A formation energy has the Fermi level there, and exchanges atoms with Ge and Si. A solid element has its r²SCAN structure, a dense k-mesh, and no spin unless it's Cr, Mn, Fe, Co or Ni. Atoms keep their numbers in the clean stack. The near atoms' places count from the defect's centre, with z across the layers. Each is at its periodic image nearest that, so a bond may cross the cell's edge. An IAO charge is an atom's charge in our DFT code's intrinsic atomic orbitals. A distortion includes any shift of whole layers against each other, which so small a cell can exaggerate.", "the_site_in_the_clean_stack_in_HSE06": {"atoms": [{"atom": "Si181", "bonds_angstrom": ["O 1.578", "O 1.605", "O 1.618", "O 1.643"], "bond_angles_degrees": [107.0, 107.1, 107.1, 111.2, 111.5, 112.7], "iao_charge": 1.82}]}, "band_edges_eV": {"HSE06": {"monoclinic HfO₂": {"valence": 0.0, "conduction": 5.68}, "amorphous SiO₂": {"valence": -0.61, "conduction": 6.86}}, "HISS": {"monoclinic HfO₂": {"valence": 0.0, "conduction": 6.51}, "amorphous SiO₂": {"valence": -0.67, "conduction": 7.87}}, "TASK": {"monoclinic HfO₂": {"valence": 0.0, "conduction": 5.51}, "amorphous SiO₂": {"valence": -0.54, "conduction": 7.96}}, "r²SCAN": {"monoclinic HfO₂": {"valence": 0.0, "conduction": 4.58}, "amorphous SiO₂": {"valence": -0.5, "conduction": 5.86}}, "G₀W₀ from HSE06, in the bulk crystal, on HSE06's scale, with no like correction to the defect's levels": {"known_error": "G₀W₀'s edges aren't shown to be better than the hybrids'. It has no vertex terms or vibrations, its gap of Si is 1.41 eV, or 26% over the 1.12 measured at room temperature, and a start from r²SCAN made seven crystals' gaps 6 to 15% narrower.", "monoclinic HfO₂": {"valence": -0.84, "conduction": 5.76}}}, "lowest held charges as the Fermi level rises through the gap of monoclinic HfO₂": {"HSE06": ["0", "−2"], "HISS": ["0", "−2"], "TASK": ["0", "−2"], "r²SCAN": ["0", "−2"]}, "charge_transition_levels": [{"charges": "0/−1", "eV": {"HSE06": 5.62, "HISS": 6.37, "TASK": 4.85, "r²SCAN": 4.71}, "against monoclinic HfO₂": {"in the gap": ["HSE06", "HISS", "TASK"], "over the conduction edge": ["r²SCAN"]}, "in_HSE06": {"both_charges_can_be_the_lowest": false, "mass_weighted_distortion_angstrom_root_u": 11.5, "note": "The two charges differ in their bonds, so the distortion and any relaxation energy include that rebonding, which may have a barrier.", "from the edges of monoclinic HfO₂, eV": {"over_valence": 5.62, "under_conduction": 0.06}, "from the edges of amorphous SiO₂, eV": {"over_valence": 6.23, "under_conduction": 1.24}, "at the fixed atoms of charge −1": {"vertical_level_eV": 0.64, "relaxation_energy_eV": 4.98}, "eV in a cell of twice the area": 5.65}}, {"charges": "0/−2", "eV": {"HSE06": 4.62, "HISS": 5.37, "TASK": 4.03, "r²SCAN": 3.77}, "against monoclinic HfO₂": {"in the gap": ["HSE06", "HISS", "TASK", "r²SCAN"]}, "in_HSE06": {"both_charges_can_be_the_lowest": true, "mass_weighted_distortion_angstrom_root_u": 14.6, "note": "The two charges differ in their bonds, so the distortion and any relaxation energy include that rebonding, which may have a barrier.", "from the edges of monoclinic HfO₂, eV": {"over_valence": 4.62, "under_conduction": 1.06}, "from the edges of amorphous SiO₂, eV": {"over_valence": 5.23, "under_conduction": 2.24}, "eV in a cell of twice the area": 4.66}}, {"charges": "−1/−2", "eV": {"HSE06": 3.62, "HISS": 4.37, "TASK": 3.22, "r²SCAN": 2.82}, "against monoclinic HfO₂": {"in the gap": ["HSE06", "HISS", "TASK", "r²SCAN"]}, "in_HSE06": {"both_charges_can_be_the_lowest": false, "mass_weighted_distortion_angstrom_root_u": 3.6, "from the edges of monoclinic HfO₂, eV": {"over_valence": 3.62, "under_conduction": 2.06}, "from the edges of amorphous SiO₂, eV": {"over_valence": 4.23, "under_conduction": 3.24}, "at the fixed atoms of charge −1": {"vertical_level_eV": 5.39, "relaxation_energy_eV": 1.77}, "at the fixed atoms of charge −2": {"vertical_level_eV": 2.19, "relaxation_energy_eV": 1.43}, "eV in a cell of twice the area": 3.68}}], "U = E(q+1) + E(q−1) − 2E(q), in eV, by q": {"−1": {"HSE06": -2.0, "HISS": -2.0, "TASK": -1.63, "r²SCAN": -1.88}}, "charge_states": [{"charge": "0", "formation_energy_eV": {"HSE06": 3.91, "HISS": 4.12, "r²SCAN": 3.98}, "in_HSE06": {"net_spin_moment_mu_B": 0, "atoms": [{"atom": "Ge268", "bonds_angstrom": {"O262": 1.688, "O229": 1.716, "O238": 1.73, "O251": 1.76}, "bond_angles_degrees": [104.6, 105.7, 106.2, 111.9, 112.6, 114.9], "iao_charge": 1.68}], "new_bonds_angstrom": {"O229–Ge268": 1.72, "O238–Ge268": 1.73, "O251–Ge268": 1.76, "O262–Ge268": 1.69}, "largest_move_of_a_host_atom_angstrom": {"within 5 Å": 0.19, "beyond": 0.05}, "included_correction_for_periodic_images_eV": 0.0, "near_atoms_angstrom": {"Ge268": [0.0, 0.0, 0.0], "O262": [1.45, 0.24, -0.83], "O229": [-1.15, 1.22, -0.36], "O238": [-0.64, -1.46, -0.67], "O251": [0.24, -0.31, 1.72], "Si159": [-0.71, -2.8, 0.19], "Si172": [-2.12, 1.86, 0.76], "O137": [0.8, 2.34, 1.79], "Si188": [2.92, 0.79, -0.49], "O193": [-2.13, 0.91, 2.1], "O223": [-1.3, -2.56, 1.71], "Hf10": [-0.2, 1.2, 3.21], "O239": [0.81, -3.28, 0.67], "Hf5": [0.46, -2.16, 2.84], "O203": [3.07, 1.79, 0.71], "O212": [2.47, -2.09, 2.13], "O134": [3.85, -0.49, -0.1]}}, "change of HSE06's formation energy in a cell of twice the area, eV": -0.01}, {"charge": "−1", "formation_energy_eV": {"HSE06": 9.53, "HISS": 10.5, "r²SCAN": 8.69}, "in_HSE06": {"net_spin_moment_mu_B": 1, "atoms": [{"atom": "Ge268", "bonds_angstrom": {"O262": 1.733, "O229": 1.739, "O238": 1.745}, "bond_angles_degrees": [102.2, 104.6, 113.6], "iao_charge": 1.31}], "new_bonds_angstrom": {"O229–Ge268": 1.74, "O238–Ge268": 1.75, "O262–Ge268": 1.73}, "largest_move_of_a_host_atom_angstrom": {"within 5 Å": 0.36, "beyond": 0.16}, "hirshfeld_spins": {"Ge268": 0.64, "O262": 0.12}, "hyperfine_couplings_MHz": [{"atom": "Ge268", "isotope": "Ge-73", "isotropic": -686.3, "principal_values": [-732.5, -663.5, -662.7]}, {"atom": "O229", "isotope": "O-17", "isotropic": -117.0, "principal_values": [-141.8, -105.0, -104.3]}, {"atom": "O238", "isotope": "O-17", "isotropic": -93.8, "principal_values": [-115.5, -83.0, -82.9]}, {"atom": "O262", "isotope": "O-17", "isotropic": -55.7, "principal_values": [-99.7, -33.9, -33.6]}], "localised_orbitals": [{"eV": 1.63, "spin": "up", "filling": 1.0, "share_on_the_near_atoms": 0.94, "largest_shares": {"Ge268": 0.53, "O262": 0.15, "O229": 0.09, "O238": 0.08}}, {"eV": 4.44, "spin": "down", "filling": 0.0, "share_on_the_near_atoms": 0.94, "largest_shares": {"Ge268": 0.58, "O262": 0.12}}], "included_correction_for_periodic_images_eV": -0.01, "near_atoms_angstrom": {"Ge268": [-0.09, 0.12, -1.21], "O262": [1.47, -0.01, -0.47], "O238": [-0.84, -1.38, -0.74], "O229": [-1.1, 1.35, -0.5], "O251": [0.14, -0.36, 1.89], "Si159": [-0.73, -2.66, 0.19], "Si172": [-2.06, 1.85, 0.68], "Si188": [2.9, 0.71, -0.37], "O193": [-2.14, 0.92, 2.03], "O137": [0.89, 2.37, 1.86], "O239": [0.81, -3.13, 0.63], "O223": [-1.33, -2.55, 1.71], "Hf10": [-0.17, 1.12, 3.16], "Hf5": [0.46, -2.03, 2.82], "O203": [3.1, 1.81, 0.73], "O212": [2.51, -2.06, 2.17], "O134": [3.95, -0.47, -0.02]}}, "change of HSE06's formation energy in a cell of twice the area, eV": 0.01, "higher_forms_without_the_electronic_search": {"HSE06": [{"eV_higher": 0.05, "net_spin_moment_mu_B": 1, "new_bonds_angstrom": {"O229–Ge268": 1.72, "O238–Ge268": 1.73, "O251–Ge268": 1.75, "O262–Ge268": 1.69}}], "r²SCAN": [{"eV_higher": 0.12, "net_spin_moment_mu_B": 1, "new_bonds_angstrom": {"O229–Ge268": 1.72, "O238–Ge268": 1.74, "O251–Ge268": 1.75, "O262–Ge268": 1.7}}, {"eV_higher": 0.17, "net_spin_moment_mu_B": 1, "new_bonds_angstrom": {"O229–Ge268": 1.74, "O238–Ge268": 1.74, "O251–Ge268": 1.76, "O262–Ge268": 1.7}, "broken_bonds_angstrom": {"Si159–O239": 3.26}}, {"eV_higher": 0.31, "net_spin_moment_mu_B": 1, "new_bonds_angstrom": {"O229–Ge268": 1.87, "O238–Ge268": 1.8, "O251–Ge268": 1.93, "O262–Ge268": 1.84}}]}}, {"charge": "−2", "formation_energy_eV": {"HSE06": 13.15, "HISS": 14.87, "r²SCAN": 11.51}, "in_HSE06": {"net_spin_moment_mu_B": 0, "atoms": [{"atom": "Ge268", "bonds_angstrom": {"O262": 1.846, "O238": 1.861, "O229": 1.868}, "bond_angles_degrees": [89.7, 91.3, 97.4], "iao_charge": 0.82}], "new_bonds_angstrom": {"O229–Ge268": 1.87, "O238–Ge268": 1.86, "O262–Ge268": 1.85}, "largest_move_of_a_host_atom_angstrom": {"within 5 Å": 0.34, "beyond": 0.18}, "localised_orbitals": [{"eV": 1.28, "spin": "both", "filling": 1.0, "share_on_the_near_atoms": 0.56, "largest_shares": {"O262": 0.32, "O203": 0.2, "O229": 0.12, "O137": 0.06}}, {"eV": 3.25, "spin": "both", "filling": 1.0, "share_on_the_near_atoms": 0.96, "largest_shares": {"Ge268": 0.57, "O262": 0.14}}], "included_correction_for_periodic_images_eV": 0.21, "near_atoms_angstrom": {"O262": [1.4, 0.02, -0.47], "Ge268": [-0.07, 0.15, -1.58], "O238": [-0.82, -1.33, -0.73], "O229": [-1.07, 1.31, -0.52], "O251": [0.16, -0.36, 1.92], "Si159": [-0.73, -2.59, 0.16], "Si172": [-2.0, 1.81, 0.63], "Si188": [2.82, 0.67, -0.37], "O193": [-2.13, 0.92, 2.04], "O137": [0.91, 2.38, 1.89], "O239": [0.81, -3.12, 0.67], "O223": [-1.33, -2.54, 1.71], "Hf10": [-0.17, 1.12, 3.15], "Hf5": [0.46, -2.04, 2.81], "O203": [3.11, 1.77, 0.74], "O212": [2.53, -2.06, 2.18], "O134": [3.94, -0.48, -0.02]}}, "change of HSE06's formation energy in a cell of twice the area, eV": 0.08}], "to_add_to_HSE06's_formation_energies_eV": {"with Si from amorphous SiO₂ that is in equilibrium with the element O": -8.58}, "charges_tried_and_not_held": {"r²SCAN": {"+2": "the charge or a change of bonds went elsewhere in the stack", "+1": "a hole lay in the stack's own filled states, wholly or in part"}}, "agreement_of_the_functionals": {"formation_energies_of_one_sign": "3 of 3"}, "run_times": ["r²SCAN relaxation in our DFT code (267 atoms): 128 s on 16 vCPUs (AMD EPYC).", "search of the defect's forms with the learned potential PET-MAD, 2 runs (267 atoms): 171 to 277 s each on 16 vCPUs (AMD EPYC).", "r²SCAN single point with a search for lower states in our DFT code (267 atoms): 174 s on 32 vCPUs (AMD EPYC).", "r²SCAN rough single points on the proposed forms in our DFT code, 2 runs (267 atoms): 153 to 257 s each on 16 vCPUs (AMD EPYC 9755, Intel Xeon 6975P-C).", "r²SCAN relaxation in our DFT code, 15 runs (267 atoms): 15 to 41 s each on one H100.", "relaxations with a learned potential, and not DFT, 6 runs (267 atoms): 5 to 12 s each on one shared H100.", "r²SCAN single point with a search for lower states in our DFT code, 3 runs (267 atoms): 19 to 26 s each on one H100.", "HSE06 relaxation in our DFT code (267 atoms): 445 s on 32 vCPUs (AMD EPYC).", "HSE06 single point with a search for lower states in our DFT code (267 atoms): 61 s on one H200.", "HSE06 relaxation in our DFT code, 8 runs (267 to 534 atoms): 23 to 124 s each on one H100.", "HSE06 single point with a search for lower states in our DFT code, 6 runs (267 atoms): 66 to 231 s each on one H100.", "HISS single point with a search for lower states in our DFT code, 3 runs (267 atoms): 88 to 116 s each on one H100.", "HISS single point with a search for lower states in our DFT code (267 atoms): 89 s on one H200.", "TASK single point with a search for lower states in our DFT code, 3 runs (267 atoms): 19 to 22 s each on one H100.", "TASK single point with a search for lower states in our DFT code (267 atoms): 20 s on one H200."]}